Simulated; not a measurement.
{"formula": "Lu2Cu2O2SeS", "space_group": "P4mm", "property": "effective masses", "method": {"name": "r²SCAN without spin–orbit coupling or phonons, as the bare bands' conductivity masses, averaged over each edge's carriers at 300 K", "program": "The DFT code and BoltzTraP2 26.3.1", "known_error": "In our tests against HSE06 with spin–orbit coupling, r²SCAN's mean masses were 8% off for the electrons of 12 semiconductors and 13% off for the holes of nine, which were mostly too light."}, "notes": ["A carrier's mass is the harmonic mean over directions.", "The distance to the next band is the least at one k-point, among the states within 0.1 eV of the edge.", "r²SCAN puts lutetium's filled 4f level too high, so it may form the valence top here or mix into it, where a real crystal's doesn't.", "The remaining notes are on the crystal's structure and ground state.", "r²SCAN puts Cu's and Ag's filled d levels too high, so such a compound's gap is typically 0.6 to 1.1 eV too narrow, and can close."], "structure": {"cell": {"a": 3.775, "c": 8.515}, "sites": [["Lu", "1a", 0, 0, 0], ["Lu", "1b", 0.5, 0.5, 0.2583], ["Cu", "2c", 0.5, 0, 0.6529], ["O", "2c", 0.5, 0, 0.129], ["Se", "1a", 0, 0, 0.4531], ["S", "1b", 0.5, 0.5, 0.8181]], "relaxed_in": "r²SCAN", "starting_structure": "a calculated one from the Open Quantum Materials Database"}, "values": {"electron_mass_mₑ": 0.3, "electron_masses_by_direction_mₑ": {"in the ab plane": 0.26, "along c": 0.45}, "electron_density_of_states_mass_mₑ": 0.29, "effective_density_of_conduction_states_at_300_K_per_cm3": 4e+18, "conduction_bottom_at": "Γ", "distance_to_the_next_conduction_band_eV": 0.69, "hole_mass_mₑ": 0.96, "hole_masses_by_direction_mₑ": {"in the ab plane": 0.69, "along c": 4.0}, "hole_density_of_states_mass_mₑ": 3.2, "effective_density_of_valence_states_at_300_K_per_cm3": 1.4e+20, "valence_top_at": "Γ", "distance_to_the_next_valence_band_eV": 0.0}, "ground_state": {"method": "r²SCAN", "program": "dft", "energy_above_hull_meV_per_atom": 69, "magnetic_order": "none"}, "notes_on_the_results": {"notes": ["Two bands meet at the valence top, to within 5 meV."]}, "run_times": {"this_property": ["r²SCAN single point with band energies, 4 runs (8 atoms, 72 k-points): from 10 s (bands at 1 k-point) to 67 s (bands at 193 k-points) on 4 vCPUs (Intel Xeon), summing to 2.2 min.", "r²SCAN single point with band energies, 3 runs (8 atoms, 72 k-points): from 15 s to 24 s (both of those: bands at 320 k-points) on 16 vCPUs, summing to 55 s.", "BoltzTraP2, band interpolation and Boltzmann transport (8 atoms, 3 bands, 612 irreducible k-points): 22 s on 4 vCPUs (AMD EPYC).", "Together these used 25 vCPU-minutes."]}}